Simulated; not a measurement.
{"formula": "LaY7O12", "space_group": "C2/c", "property": "point defect", "of": {"defect": "interstitial La"}, "method": {"name": "r²SCAN supercell at one k-point, searched from several starting structures in PBEsol, corrected for its size, and set against HSE06's band edges", "program": "VASP 6.6.1, with our DFT code for the band edges and the permittivity, and pydefect 0.10.1 for the correction", "known_error": "This sort of defect wasn't checked systematically, but donors' levels deeper than 0.1 eV were 0.4 eV from measured ones on average, and anion vacancies' 0.6 eV; formation energies were 0.5 eV off for Schottky and Frenkel pairs, nearly all in halides, and a like calculation of neutral oxygen vacancies was 0.8 eV off."}, "notes": ["Charges from +3 to −3 were calculated, in a supercell of 80 atoms whose images lie 10.7 Å apart. There, at one mean-value k-point, away from Γ, VASP relaxed 22 defect structures with PBEsol, and then, with r²SCAN, the best at each charge that the defect held. A relaxation stops, often at its first step in the second functional, once it is predicted to gain under 4 meV more in the first or 8 meV in the second, and that gain is counted. One that runs out of steps may have up to 50 meV left. The size correction (after Kumagai and Oba) uses a static permittivity of 13.7 to 13.8 by axis.", "The remaining notes are on the crystal's structure and ground state.", "The gap in r²SCAN is typically 20 to 30% too narrow, by our tests."], "caution": "Some of these results are doubtful; see the notes after them.", "structure": {"cell": {"a": 15.083, "b": 10.706, "c": 10.697, "beta": 134.75}, "sites": [["La", "4a", 0, 0, 0], ["Y", "4b", 0, 0.5, 0], ["Y", "4e", 0, 0.2235, 0.25], ["Y", "4e", 0, 0.7151, 0.25], ["Y", "8f", 0.2194, 0.2513, 0.721], ["Y", "8f", 0.2463, 0.4982, 0.5269], ["O", "8f", 0.0967, 0.3718, 0.4577], ["O", "8f", 0.1067, 0.1333, 0.7555], ["O", "8f", 0.1278, 0.3584, 0.0296], ["O", "8f", 0.1333, 0.1453, 0.2381], ["O", "8f", 0.1407, 0.404, 0.7699], ["O", "8f", 0.1463, 0.107, 0.5146]], "relaxed_in": "r²SCAN", "starting_structure": "an ordered model of a disordered alloy, made by putting other elements into a structure from the Materials Project or the Crystallography Open Database and relaxing it with the learned potential PET-OMat"}, "values": {"host_band_gap_eV": 5.57, "stable_charges": [3, 2, 1, 0, -1, -2], "transition_levels": [{"charges": "+3/+2", "above_valence_band_eV": 4.39, "below_conduction_band_eV": 1.18}, {"charges": "+2/+1", "above_valence_band_eV": 4.44, "below_conduction_band_eV": 1.12}, {"charges": "+1/0", "above_valence_band_eV": 4.88, "below_conduction_band_eV": 0.69}, {"charges": "0/-1", "above_valence_band_eV": 4.92, "below_conduction_band_eV": 0.64}, {"charges": "-1/-2", "above_valence_band_eV": 5.13, "below_conduction_band_eV": 0.44}], "formation_energy_with_fermi_level_at_valence_band_top_eV": {"+3": -8.04, "+2": -3.65, "+1": 0.79, "0": 5.67, "-1": 10.59, "-2": 15.72, "-3": 21.39}, "formation_energy_with_fermi_level_in_mid_gap_eV": 0.31, "growth_for_these_energies": {"favours_the_defect": "most", "chemical_potentials_from_elements_at_0_K_eV": {"La": 0.0}, "in_equilibrium_with": ["the phases into which the crystal would decompose, in its place", "elemental La"]}, "opposite_growth": {"chemical_potentials_from_elements_at_0_K_eV": {"La": -7.56}, "in_equilibrium_with": ["the phases into which the crystal would decompose, in its place", "O₂ gas at 1000 K and 1 bar", "solid Y₂O₃ from the Materials Project"], "adds_to_formation_energy_eV": 7.56}, "unpaired_electrons": {"+3": 0, "+2": 1, "+1": 2, "0": 1, "-1": 2, "-2": 3}, "capture_of_a_carrier": {"charge_before": 2, "captures": "hole", "zero_phonon_line_eV": 4.39, "relaxation_energy_eV": 1.12, "mean_phonon_energy_meV": 46, "huang_rhys_factor": null, "classical_barrier_to_nonradiative_capture_eV": 2.39, "emission_peak_if_radiative_eV": 3.27, "emission_width_at_300_K_eV": 0.63}}, "ground_state": {"method": "r²SCAN", "program": "our DFT code", "energy_above_hull_meV_per_atom": 13, "magnetic_order": "none"}, "notes_on_the_results": {"notes": ["Aligned by the mean electrostatic potential, HSE06's valence-band top lies 0.72 eV below r²SCAN's, and its conduction-band bottom 0.23 eV above r²SCAN's, whose gap is 4.61 eV with the supercell's settings. Unless it is said below, a deep level stays put while those edges move, so its depth changes by that edge's shift.", "At a charge of +3, it has 5 O at 2.25 to 2.70 Å, and one La atom has moved 1.5 Å away from it. At a charge of +2, with one unpaired electron and 66% of the atoms' spin on two La, it has 6 O at 2.34 to 2.57 Å, and one La atom has moved 0.9 Å away from it. At a charge of +1, with two unpaired electrons and 54% of the atoms' spin on two La and one Y, it has 6 O at 2.30 to 2.56 Å, and one La atom has moved 0.8 Å away from it. At a charge of 0, with one unpaired electron and 51% of the atoms' spin on two Y, it has 6 O at 2.33 to 2.54 Å, and one La atom has moved 0.8 Å away from it. At a charge of −1, with two unpaired electrons and 52% of the atoms' spin on four Y, it has 6 O at 2.35 to 2.49 Å, and one La atom has moved 0.7 Å away from it.", "At a charge of −3 it or the atoms near it can rearrange, but the best such structure that was found misses being stable by 0.10 eV where it comes nearest: it has 6 O at 2.30 to 2.47 Å.", "These energies put the crystal 13 meV per atom above its competing phases of other formulas, which is within the functional's error, so it is taken as level with them, which narrows the chemical potentials' range or fixes them.", "At a charge of +2 the defect can capture a hole from the valence-band top, which frees 4.39 eV. The atoms then move, by 9.6 amu^½ Å in mass-weighted distance, and give 1.12 eV to phonons, so the emission peaks at 3.27 eV. Of that relaxation, 0.36 eV is the correction for the cell's size, mostly for the ions' polarisation beyond it. The motion and its forces are only those within the cell. By the forces that set off that motion, the phonons' mean energy is 46 meV, and so the Huang–Rhys factor is 24. That makes the band 0.53 eV wide at half its height in the cold, and 0.63 eV at 300 K. The two states' parabolas cross 2.4 eV up, which is the classical barrier to capture without light. Any error in HSE06's gap passes into these energies. Stiff modes rule the phonons' mean energy, and far softer ones the atoms' motion, so that Huang–Rhys factor can't be trusted. The hole is taken from its band's edge, though by this method it first traps itself in this crystal, by 0.56 eV, which would lower the zero-phonon line by as much. In our tests in GaN, this method's emission peaks were 0.15 to 0.9 eV too low.", "Where La has a partly filled d or f shell, its levels are less sure, since r²SCAN misplaces such a shell. Much of the conduction-band bottom lies on La, whose 4f levels r²SCAN misplaces, so the defect's levels are less sure than usual.", "O₂ is taken as no richer than at 1000 K and 1 bar, and all else is at 0 K. With the Fermi level less than 2.68 eV above the valence-band top its energy is below zero, so it would form until it had pushed the Fermi level back.", "The size correction reaches 1.9 eV, so the energy at a charge of +3 is less sure. The charges +2, 0 and −1 are stable by 0.10 eV at most, which is within this method's error, so they may not all be stable. Its structure at a charge of −2 isn't described here, and may differ by bonds that are broken or made. Each charge's spin was chosen in PBEsol, at a k-point that splits degenerate levels, so a higher one may be the true one. Only its likeliest places were calculated, so a lower one may have been missed. Only the nearest neighbours are listed, so longer bonds may be left out. HSE06 often makes so wide a gap too narrow, by a few tenths of an eV or, in the widest, by over 2 eV, so levels may lie further from one edge or both than is given, and one just inside the true gap may be missed. The edges' error also passes into the formation energies of charged states, and of those with a shallow or localised carrier."]}, "run_times": {"this_property": ["Our DFT code, r²SCAN single point (40 atoms, 24 k-points): 9 s on 16 vCPUs (AMD EPYC).", "Our DFT code, HSE06 single point with band energies (40 atoms, 2×2×2 k-mesh, bands at 3 k-points): 4.6 min on 16 vCPUs (AMD EPYC).", "Our DFT code, r²SCAN single point with band energies (40 atoms, 32 k-points, bands at 4 k-points): 17 s on 16 vCPUs (AMD EPYC).", "Our DFT code, r²SCAN DFPT Γ-point phonons, permittivity and Born charges with their ground state (40 atoms, 24 k-points, further k-points of its own for the field's response): 3.0 min on 16 vCPUs (AMD EPYC).", "pydefect, finite-size charge corrections, 28 runs: 2 to 4 s each on 4 vCPUs, summing to 66 s.", "Its runs, timed or not, include those on the perfect crystal, and any on an element, but not those behind its hull of competing phases."]}}